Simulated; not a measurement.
{"formula": "Zr6MoAg", "space_group": "I4/mmm", "property": "orbital make-up of the electronic states", "method": {"name": "r²SCAN, with Löwdin's projections of the states", "program": "our DFT code", "known_error": "In our tests on 61 crystals, our DFT code and VASP agreed within 0.05 eV on a centre and 1 point on a share nine times in ten, but another choice of orbitals often changes a share by 10 to 60% of itself, and typically moves a centre by 0.1 eV, or by 0.3 for an early metal's d and 0.7 for a metal's p."}, "notes": ["Our DFT code projects the states on free atoms' orbitals, made orthogonal by Löwdin's method, and our own script averages over energy, so counts and shares are approximate.", "A shell's centre is the mean energy of the middle 80% of its filled states, over all its element's atoms, and its marks are the means around their 10% and 90% points. Its count includes its share of the bonds, so a formally empty shell has one too.", "Energies are from the Fermi level, and states are counted down to −12 eV, or −17 for Zr 4d and Mo 4d. A shell may have gaps between its marks, so its centre is a mean and needn't be a level. Weight in a distant band can pull a mark far out, and the centre too.", "Densities of states are of both spins, and are converged to about 5%, except beside narrow peaks and in dips. Those at the Fermi level are averaged over about 0.1 eV, so beside a steep edge they take in its tail.", "The rest of the states lies in shells that aren't named, such as most elements' outer s, or in no orbital, as between the atoms. Most metals' empty p shells aren't projected on, so their neighbours' counts and shares take in part of that weight."], "structure": {"cell": {"a": 4.705, "c": 15.296}, "sites": [["Zr", "4e", 0, 0, 0.2439], ["Zr", "8g", 0, 0.5, 0.1121], ["Mo", "2a", 0, 0, 0], ["Ag", "2b", 0, 0, 0.5]], "relaxed_in": "r²SCAN", "starting_structure": "a calculated one from the Alexandria database"}, "values": {"filled_shells": {"Zr 4d": {"electrons_per_atom": 3.1, "centre_eV": -1.34, "lower_mark_eV": -3.1, "upper_mark_eV": -0.3}, "Mo 4d": {"electrons_per_atom": 5.5, "centre_eV": -1.34, "lower_mark_eV": -2.8, "upper_mark_eV": -0.4}, "Ag 4d": {"electrons_per_atom": 9.7, "centre_eV": -5.52, "lower_mark_eV": -5.6, "upper_mark_eV": -4.9}}, "states_at_the_fermi_level_per_eV_per_atom": 1.0, "mean_states_per_eV_per_atom_in_ranges_from_the_fermi_level": {"−1.5 to 0 eV": 1.34, "−0.3 to 0 eV": 1.04, "0 to 0.3 eV": 0.91, "0 to 1.5 eV": 0.91}, "shares_at_the_fermi_level_percent": {"Zr 4d": 71, "Mo 4d": 12, "Ag 4d": 1, "the rest": 16}, "states_at_the_fermi_level_per_eV_per_atom_of_its_element": {"Zr 4d": 0.95, "Mo 4d": 0.93, "Ag 4d": 0.08}}, "ground_state": {"method": "r²SCAN", "program": "our DFT code", "energy_above_hull_meV_per_atom": 73, "magnetic_order": "none"}, "notes_on_the_results": {"notes": ["Within 1.5 eV of the Fermi level the density of states, per eV and atom and averaged over about 0.1 eV, is highest (1.91) at −0.65 eV. It stays above half of that from −1.18 to +0.13 eV. Within 1.5 eV of the Fermi level it is lowest (0.66) at +0.70 eV."]}, "run_times": {"this_property": ["Our DFT code, r²SCAN single point with density of states (8 atoms, 8×8×8 k-mesh, 15×15×15 k-mesh for the density of states): 21 s on 16 vCPUs (AMD EPYC)."]}}